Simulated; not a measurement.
{"material": "Al₀.₅₆₂₅Ga₀.₄₃₇₅N/Al₀.₈₇₅Ga₀.₁₂₅N on AlN(0001)", "family": "junctions of wurtzite nitrides and oxides", "design": {"substrate": "AlN", "face": "0001", "first": "Al0.5625Ga0.4375N", "second": "Al0.875Ga0.125N"}, "junction": "Al₀.₅₆₂₅Ga₀.₄₃₇₅N/Al₀.₈₇₅Ga₀.₁₂₅N on AlN(0001)", "substrate": "AlN", "face": "0001", "method": "VASP. Each layer is strained to the substrate's lattice and relaxed in r²SCAN+rVV10. Its band edges are HSE06's, plus the shift that spin–orbit coupling gives the valence edge in r²SCAN. A superlattice of the two, relaxed in r²SCAN, lines them up. An alloy's conduction edge is the centre of its lowest unfolded valley.", "check_against_measurements": {"summary": "Against ten measured wurtzite junctions, all with GaN or ZnO as one side, changes in the barrier for holes were worse than predicting none. That comes from ScAlN on GaN, which missed a second-hand value (Jin et al., 2020, as quoted by Lonergan et al., 2026) by 0.79 eV. Our DFT code gives the same barrier within 0.01, and the cause is unchecked. Scandium was left out of these rules after that was seen. The other nine missed by 0.07 on average, where their measured barriers average only 0.11 and none is over 0.25, so they miss the bar too. Of four barriers for electrons, two came out at about half the measured value, and one at over twice it. Larger barriers are unchecked, and the gaps weren't scored.", "properties": {"barrier for electrons": {"bar": "missed, with only four measured junctions against the six needed, which were 0.18 eV off on barriers that average 0.33", "least_change_taken_as_resolved": "0.35 eV"}, "barrier for holes": {"bar": "missed, with an error in a change of 0.25 eV, or 0.09 without one junction with scandium, where predicting no change has 0.17 and the bar is half of that", "least_change_taken_as_resolved": "0.35 eV"}}, "failed": {"barrier for holes, counting one junction with scandium, which was then left out of the family": "an error in a change of 0.25 eV, against a bar of 0.09 and 0.17 for predicting no change"}}, "limits": "The atoms are at rest and the interfaces abrupt. Each layer is taken as coherent and uniform, whether or not it could be grown so. This method's gaps are mostly too small, by up to about 0.3 eV in cubic III–V compounds, 0.5 in cubic II–VI ones and 0.9 in ZnO, so it can close a narrow gap that is really open. On this polar face the layers' polarisation gives them fields. The barriers are the steps at the interfaces, without those. An alloy's small cell can split its top valence bands without any strain, which lifts its valence edge. The small cell also mixes the valleys, so the conduction edge can lie 0.3 eV above the cell's lowest level, and is then uncertain by about 0.1. The line-up is the mean over two cuts of the alloy's cell, of which the first is shown.", "definition": "A barrier is the step in energy that a carrier meets in passing from the first layer into the second, as the mean of the superlattice's two interfaces. For electrons it is the second layer's conduction edge less the first's, and for holes the first layer's valence edge less the second's.", "barriers_eV": {"HSE06": {"electrons": 0.516, "holes": 0.274}, "HSE06 with spin–orbit coupling": {"electrons": 0.516, "holes": 0.272}}, "alignment_as_calculated": "of type I, with both carriers in the first layer, though its smaller barrier is near enough to zero for the method's error to change the type", "fields_along_0001_in_the_superlattices_layers_MV_per_cm": [-2.5, 1.9], "first_layer": {"material": "Al0.5625Ga0.4375N", "cell": "one special quasirandom structure of 32 atoms", "unstrained_a_by_Vegards_law_A": 3.137, "mean_strain_in_plane_percent": -1.12, "strain_along_growth_axis_percent": 0.74, "mean_tensile_stress_in_plane_GPa": -5.2, "mean_bond_lengths_A": {"Al–N": 1.882, "Ga–N": 1.933}, "band_gap_eV": {"HSE06": 4.539, "HSE06 with spin–orbit coupling": 4.539}, "HSE06_valleys_above_conduction_edge_eV": {"Γ": [0.0], "U": [1.28, 1.28, 1.27], "K": [1.61], "M": [2.23, 2.23, 2.22]}, "r2SCAN_splitting_of_top_two_valence_bands_by_strain_and_the_cells_low_symmetry_eV": 0.022, "structure_before_relaxing": {"cell_A": [[6.204, 0.0, 0.0], [-3.102, 5.373, 0.0], [0.0, 0.0, 10.192]], "symbols": ["Al", "N", "Al", "N", "Ga", "N", "Al", "N", "Ga", "N", "Al", "N", "Al", "N", "Ga", "N", "Al", "N", "Ga", "N", "Al", "N", "Ga", "N", "Ga", "N", "Al", "N", "Al", "N", "Ga", "N"], "positions_A": [[-0.0, 1.791, 1.274], [-0.0, 1.791, 3.185], [1.551, 0.895, 3.822], [1.551, 0.895, 0.637], [-0.0, 1.791, 6.37], [-0.0, 1.791, 8.281], [1.551, 0.895, 8.918], [1.551, 0.895, 5.733], [-1.551, 4.477, 1.274], [-1.551, 4.477, 3.185], [-0.0, 3.582, 3.822], [-0.0, 3.582, 0.637], [-1.551, 4.477, 6.37], [-1.551, 4.477, 8.281], [-0.0, 3.582, 8.918], [-0.0, 3.582, 5.733], [3.102, 1.791, 1.274], [3.102, 1.791, 3.185], [4.653, 0.895, 3.822], [4.653, 0.895, 0.637], [3.102, 1.791, 6.37], [3.102, 1.791, 8.281], [4.653, 0.895, 8.918], [4.653, 0.895, 5.733], [1.551, 4.477, 1.274], [1.551, 4.477, 3.185], [3.102, 3.582, 3.822], [3.102, 3.582, 0.637], [1.551, 4.477, 6.37], [1.551, 4.477, 8.281], [3.102, 3.582, 8.918], [3.102, 3.582, 5.733]]}, "structure_after_relaxing": {"cell_A": [[6.204, 0.0, 0.0], [-3.102, 5.373, 0.0], [0.0, 0.0, 10.199]], "symbols": ["Al", "N", "Al", "N", "Ga", "N", "Al", "N", "Ga", "N", "Al", "N", "Al", "N", "Ga", "N", "Al", "N", "Ga", "N", "Al", "N", "Ga", "N", "Ga", "N", "Al", "N", "Al", "N", "Ga", "N"], "positions_A": [[0.009, 1.787, 1.278], [0.037, 1.81, 3.177], [1.554, 0.9, 3.82], [1.554, 0.93, 0.623], [0.01, 1.79, 6.368], [0.034, 1.77, 8.307], [1.557, 0.893, 8.92], [1.587, 0.879, 5.705], [-1.553, 4.483, 1.301], [-1.553, 4.477, 3.256], [-0.002, 3.576, 3.831], [-0.002, 3.547, 0.659], [-1.551, 4.482, 6.342], [-1.552, 4.522, 8.24], [-0.004, 3.59, 8.915], [-0.002, 3.615, 5.72], [3.093, 1.789, 1.28], [3.064, 1.814, 3.172], [4.651, 0.905, 3.825], [4.651, 0.932, 0.688], [3.094, 1.792, 6.359], [3.064, 1.77, 8.247], [4.644, 0.895, 8.926], [4.62, 0.882, 5.769], [1.553, 4.473, 1.301], [1.554, 4.436, 3.245], [3.105, 3.573, 3.841], [3.105, 3.544, 0.649], [1.552, 4.471, 6.342], [1.55, 4.479, 8.228], [3.104, 3.581, 8.904], [3.105, 3.577, 5.741]]}}, "second_layer": {"material": "Al0.875Ga0.125N", "cell": "one special quasirandom structure of 32 atoms", "unstrained_a_by_Vegards_law_A": 3.112, "mean_strain_in_plane_percent": -0.32, "strain_along_growth_axis_percent": 0.25, "mean_tensile_stress_in_plane_GPa": -1.5, "mean_bond_lengths_A": {"Al–N": 1.886, "Ga–N": 1.937}, "band_gap_eV": {"HSE06": 5.328, "HSE06 with spin–orbit coupling": 5.327}, "HSE06_valleys_above_conduction_edge_eV": {"Γ": [0.0], "U": [0.86, 0.86, 0.86], "K": [1.01], "M": [1.7, 1.74, 1.7]}, "r2SCAN_splitting_of_top_two_valence_bands_by_strain_and_the_cells_low_symmetry_eV": 0.08, "structure_before_relaxing": {"cell_A": [[6.204, 0.0, 0.0], [-3.102, 5.373, 0.0], [0.0, 0.0, 10.011]], "symbols": ["Al", "N", "Al", "N", "Al", "N", "Al", "N", "Al", "N", "Al", "N", "Al", "N", "Al", "N", "Al", "N", "Al", "N", "Al", "N", "Ga", "N", "Al", "N", "Al", "N", "Ga", "N", "Al", "N"], "positions_A": [[-0.0, 1.791, 1.251], [-0.0, 1.791, 3.129], [1.551, 0.895, 3.754], [1.551, 0.895, 0.626], [-0.0, 1.791, 6.257], [-0.0, 1.791, 8.134], [1.551, 0.895, 8.76], [1.551, 0.895, 5.631], [-1.551, 4.477, 1.251], [-1.551, 4.477, 3.129], [-0.0, 3.582, 3.754], [-0.0, 3.582, 0.626], [-1.551, 4.477, 6.257], [-1.551, 4.477, 8.134], [-0.0, 3.582, 8.76], [-0.0, 3.582, 5.631], [3.102, 1.791, 1.251], [3.102, 1.791, 3.129], [4.653, 0.895, 3.754], [4.653, 0.895, 0.626], [3.102, 1.791, 6.257], [3.102, 1.791, 8.134], [4.653, 0.895, 8.76], [4.653, 0.895, 5.631], [1.551, 4.477, 1.251], [1.551, 4.477, 3.129], [3.102, 3.582, 3.754], [3.102, 3.582, 0.626], [1.551, 4.477, 6.257], [1.551, 4.477, 8.134], [3.102, 3.582, 8.76], [3.102, 3.582, 5.631]]}, "structure_after_relaxing": {"cell_A": [[6.204, 0.0, 0.0], [-3.102, 5.373, 0.0], [0.0, 0.0, 10.017]], "symbols": ["Al", "N", "Al", "N", "Al", "N", "Al", "N", "Al", "N", "Al", "N", "Al", "N", "Al", "N", "Al", "N", "Al", "N", "Al", "N", "Ga", "N", "Al", "N", "Al", "N", "Ga", "N", "Al", "N"], "positions_A": [[0.008, 1.793, 1.251], [0.006, 1.791, 3.143], [1.551, 0.893, 3.743], [1.551, 0.896, 0.635], [0.003, 1.792, 6.236], [0.034, 1.812, 8.132], [1.551, 0.895, 8.751], [1.551, 0.892, 5.644], [-1.551, 4.479, 1.239], [-1.551, 4.481, 3.133], [-0.004, 3.581, 3.732], [-0.002, 3.58, 0.645], [-1.551, 4.478, 6.247], [-1.551, 4.477, 8.154], [-0.007, 3.579, 8.763], [-0.037, 3.564, 5.622], [3.094, 1.793, 1.251], [3.096, 1.791, 3.143], [4.653, 0.898, 3.729], [4.653, 0.898, 0.707], [3.099, 1.792, 6.236], [3.068, 1.812, 8.132], [4.653, 0.904, 8.773], [4.653, 0.935, 5.626], [1.551, 4.47, 1.249], [1.551, 4.474, 3.148], [3.106, 3.581, 3.732], [3.104, 3.58, 0.645], [1.551, 4.475, 6.242], [1.551, 4.44, 8.191], [3.109, 3.579, 8.763], [3.139, 3.564, 5.622]]}}, "superlattice_before_relaxing": {"cell_A": [[6.204, 0.0, 0.0], [-3.102, 5.373, 0.0], [0.0, 0.0, 30.324]], "symbols": ["Al", "N", "Al", "N", "Ga", "N", "Al", "N", "Ga", "N", "Al", "N", "Al", "N", "Ga", "N", "Al", "N", "Ga", "N", "Al", "N", "Ga", "N", "Ga", "N", "Al", "N", "Al", "N", "Ga", "N", "Al", "N", "Al", "N", "Ga", "N", "Al", "N", "Al", "N", "Ga", "N", "Ga", "N", "Al", "N", "Al", "N", "Al", "N", "Al", "N", "Al", "N", "Al", "N", "Al", "N", "Al", "N", "Al", "N", "Al", "N", "Al", "N", "Al", "N", "Ga", "N", "Al", "N", "Al", "N", "Ga", "N", "Al", "N", "Al", "N", "Al", "N", "Al", "N", "Al", "N", "Al", "N", "Al", "N", "Al", "N", "Al", "N"], "positions_A": [[0.009, 1.787, 1.278], [0.037, 1.81, 3.177], [1.554, 0.9, 3.82], [1.554, 0.93, 0.623], [0.01, 1.79, 6.368], [0.034, 1.77, 8.307], [1.557, 0.893, 8.92], [1.587, 0.879, 5.705], [-1.553, 4.483, 1.301], [-1.553, 4.477, 3.256], [-0.002, 3.576, 3.831], [-0.002, 3.547, 0.659], [-1.551, 4.482, 6.342], [-1.552, 4.522, 8.24], [-0.004, 3.59, 8.915], [-0.002, 3.615, 5.72], [3.093, 1.789, 1.28], [3.064, 1.814, 3.172], [4.651, 0.905, 3.825], [4.651, 0.932, 0.688], [3.094, 1.792, 6.359], [3.064, 1.77, 8.247], [4.644, 0.895, 8.926], [4.62, 0.882, 5.769], [1.553, 4.473, 1.301], [1.554, 4.436, 3.245], [3.105, 3.573, 3.841], [3.105, 3.544, 0.649], [1.552, 4.471, 6.342], [1.55, 4.479, 8.228], [3.104, 3.581, 8.904], [3.105, 3.577, 5.741], [0.009, 1.787, 11.476], [0.037, 1.81, 13.376], [1.554, 0.9, 14.019], [1.554, 0.93, 10.822], [-1.553, 4.483, 11.499], [-1.553, 4.477, 13.455], [-0.002, 3.576, 14.03], [-0.002, 3.547, 10.858], [3.093, 1.789, 11.479], [3.064, 1.814, 13.371], [4.651, 0.905, 14.024], [4.651, 0.932, 10.887], [1.553, 4.473, 11.5], [1.554, 4.436, 13.443], [3.105, 3.573, 14.04], [3.105, 3.544, 10.848], [0.008, 1.793, 16.55], [0.006, 1.791, 18.441], [1.551, 0.893, 19.041], [1.551, 0.896, 15.933], [0.003, 1.792, 21.534], [0.034, 1.812, 23.43], [1.551, 0.895, 24.049], [1.551, 0.892, 20.942], [-1.551, 4.479, 16.537], [-1.551, 4.481, 18.431], [-0.004, 3.581, 19.031], [-0.002, 3.58, 15.943], [-1.551, 4.478, 21.545], [-1.551, 4.477, 23.452], [-0.007, 3.579, 24.061], [-0.037, 3.564, 20.92], [3.094, 1.793, 16.55], [3.096, 1.791, 18.441], [4.653, 0.898, 19.027], [4.653, 0.898, 16.005], [3.099, 1.792, 21.534], [3.068, 1.812, 23.43], [4.653, 0.904, 24.071], [4.653, 0.935, 20.924], [1.551, 4.47, 16.547], [1.551, 4.474, 18.446], [3.106, 3.581, 19.031], [3.104, 3.58, 15.943], [1.551, 4.475, 21.541], [1.551, 4.44, 23.489], [3.109, 3.579, 24.061], [3.139, 3.564, 20.92], [0.008, 1.793, 26.567], [0.006, 1.791, 28.459], [1.551, 0.893, 29.059], [1.551, 0.896, 25.95], [-1.551, 4.479, 26.554], [-1.551, 4.481, 28.449], [-0.004, 3.581, 29.048], [-0.002, 3.58, 25.96], [3.094, 1.793, 26.567], [3.096, 1.791, 28.459], [4.653, 0.898, 29.044], [4.653, 0.898, 26.022], [1.551, 4.47, 26.564], [1.551, 4.474, 28.463], [3.106, 3.581, 29.048], [3.104, 3.58, 25.96]]}, "superlattice_after_relaxing": {"cell_A": [[6.204, 0.0, 0.0], [-3.102, 5.373, 0.0], [0.0, 0.0, 30.324]], "symbols": ["Al", "N", "Al", "N", "Ga", "N", "Al", "N", "Ga", "N", "Al", "N", "Al", "N", "Ga", "N", "Al", "N", "Ga", "N", "Al", "N", "Ga", "N", "Ga", "N", "Al", "N", "Al", "N", "Ga", "N", "Al", "N", "Al", "N", "Ga", "N", "Al", "N", "Al", "N", "Ga", "N", "Ga", "N", "Al", "N", "Al", "N", "Al", "N", "Al", "N", "Al", "N", "Al", "N", "Al", "N", "Al", "N", "Al", "N", "Al", "N", "Al", "N", "Al", "N", "Ga", "N", "Al", "N", "Al", "N", "Ga", "N", "Al", "N", "Al", "N", "Al", "N", "Al", "N", "Al", "N", "Al", "N", "Al", "N", "Al", "N", "Al", "N"], "positions_A": [[0.002, 1.791, 1.271], [0.034, 1.812, 3.174], [1.554, 0.901, 3.804], [1.551, 0.931, 0.647], [0.01, 1.79, 6.36], [0.034, 1.771, 8.308], [1.557, 0.894, 8.917], [1.587, 0.88, 5.698], [-1.552, 4.476, 1.289], [-1.553, 4.475, 3.251], [-0.002, 3.577, 3.824], [-0.002, 3.544, 0.626], [-1.551, 4.483, 6.333], [-1.552, 4.523, 8.239], [-0.005, 3.591, 8.912], [-0.001, 3.617, 5.719], [3.1, 1.792, 1.267], [3.068, 1.815, 3.166], [4.65, 0.903, 3.818], [4.654, 0.934, 0.651], [3.093, 1.792, 6.352], [3.064, 1.771, 8.247], [4.644, 0.896, 8.923], [4.62, 0.882, 5.769], [1.552, 4.474, 1.28], [1.553, 4.437, 3.233], [3.104, 3.574, 3.832], [3.105, 3.544, 0.622], [1.552, 4.472, 6.338], [1.55, 4.479, 8.23], [3.104, 3.582, 8.901], [3.103, 3.578, 5.738], [0.009, 1.788, 11.476], [0.038, 1.81, 13.379], [1.551, 0.901, 14.027], [1.554, 0.931, 10.825], [-1.552, 4.485, 11.501], [-1.552, 4.478, 13.466], [-0.001, 3.573, 14.035], [-0.003, 3.548, 10.862], [3.093, 1.788, 11.482], [3.064, 1.811, 13.382], [4.654, 0.904, 14.03], [4.65, 0.933, 10.892], [1.552, 4.475, 11.5], [1.552, 4.437, 13.45], [3.103, 3.574, 14.038], [3.105, 3.545, 10.854], [0.007, 1.791, 16.546], [0.005, 1.789, 18.436], [1.551, 0.891, 19.04], [1.551, 0.899, 15.924], [0.003, 1.792, 21.537], [0.034, 1.812, 23.432], [1.551, 0.895, 24.057], [1.551, 0.891, 20.939], [-1.551, 4.478, 16.526], [-1.551, 4.479, 18.421], [-0.004, 3.581, 19.028], [0.001, 3.576, 15.932], [-1.551, 4.477, 21.548], [-1.551, 4.477, 23.454], [-0.007, 3.579, 24.071], [-0.037, 3.563, 20.917], [3.095, 1.791, 16.546], [3.097, 1.789, 18.436], [4.653, 0.897, 19.028], [4.653, 0.897, 15.985], [3.099, 1.792, 21.537], [3.068, 1.812, 23.432], [4.653, 0.904, 24.078], [4.653, 0.933, 20.923], [1.551, 4.47, 16.541], [1.551, 4.474, 18.438], [3.107, 3.581, 19.028], [3.102, 3.576, 15.934], [1.551, 4.473, 21.547], [1.551, 4.439, 23.494], [3.109, 3.579, 24.071], [3.139, 3.563, 20.917], [0.007, 1.792, 26.581], [0.003, 1.79, 28.471], [1.551, 0.897, 29.077], [1.551, 0.896, 25.959], [-1.551, 4.479, 26.571], [-1.55, 4.481, 28.467], [-0.001, 3.58, 29.064], [-0.002, 3.58, 25.969], [3.095, 1.792, 26.581], [3.099, 1.79, 28.471], [4.653, 0.898, 29.07], [4.653, 0.898, 26.027], [1.551, 4.471, 26.578], [1.551, 4.477, 28.474], [3.103, 3.58, 29.063], [3.105, 3.58, 25.97]]}, "run_times": ["r²SCAN+rVV10 relaxation of a strained layer in VASP, 2 runs (32 atoms): 714 to 736 s each on 16 vCPUs (AMD EPYC).", "r²SCAN and HSE06 levels of a strained layer in VASP, 2 runs (32 atoms): 827 to 1,577 s each on 16 vCPUs (Intel Xeon).", "r²SCAN levels of a strained layer, without and with spin–orbit coupling, in VASP, 2 runs (32 atoms): 411 to 665 s each on 16 vCPUs (Intel Xeon).", "r²SCAN relaxation of the superlattice in VASP, 2 runs (96 atoms): 1,622 to 4,645 s each on 60 vCPUs (AMD EPYC, Intel Xeon)."]}